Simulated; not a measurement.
{"step": "CH2NH* → CH2N* + H*", "face": "NiSi(111)", "about": "Part of a network of reactions for the thermal atomic layer deposition of NiSi on itself. The slab was cut from the crystal at rev-vdW-DF2's lattice (a = 5.156, b = 3.364, c = 5.600 Å), and is 8.2 Å thick, with its lowest 57% of atoms held and Ni and Si outermost. In rev-vdW-DF2 it had the lowest surface energy, by only 1 to 3%, of 39 endings of 9 low-index faces that aren't polar, each in its smallest cell, at chemical potentials midway between those of the film's equilibria with its two neighbouring solids. In rev-vdW-DF2's tests of this slab with Cl, CO and an adatom, a finer k-mesh than the energies' moved an energy of adsorption by up to 0.01 eV (0.8%), a wider cell (where the site was the same) by 0.009 eV (0.7%), and more held layers by 0.03 eV (2.3%), where the percentages are of those energies' mean size.", "method": "Plane-wave PAW DFT in our DFT code. rev-vdW-DF2 made the structures and vibrations, from starts that learned potentials proposed, and r²SCAN+rVV10, optB88-vdW and RPBE are single points on those structures. optB88-vdW is close kin to rev-vdW-DF2, so their agreement shows little, and RPBE has no dispersion, so it binds large fragments too weakly. A star marks what is adsorbed. Each fragment is alone in its cell on a clean face, where a film that grows is crowded and rough. Energies are electronic, with no zero-point energy unless they say so. The slab is Ni42Si48, with its lowest 51 atoms held, in a cell of 1.16 nm² by 25 Å, with a dipole correction. Its k-mesh is 2×2 shifted for structures and 3×3 shifted for energies, which are extrapolated from a Gaussian smearing of 0.2 eV. Each energy had a search for lower electronic states. rev-vdW-DF2's also tested for a magnet, and the other methods have spin only where it found one. Wavenumbers are with the slab held still, so by the reduced mass the stretch of a bond to one of its atoms is too low, by up to about half where that atom is much the lighter. Reactants and products are each at their lowest found, and apart, from runs that aren't among those timed here. Free molecules and solids were relaxed in rev-vdW-DF2 too, in cells and meshes of their own, and each method has one cutoff for them and the slab. Atoms count as bonded within 1.22 times the sum of their covalent radii plus 0.1 Å, and hollows of different stacking aren't told apart.", "search": "The learned potential PET-MAD began 18 scans and 40 guesses with the bonds half made, and refined the lowest, which it also tried at 24 other places. Another learned potential climbed from 32 copies of the lowest tops. DFT tried 3 of the lowest paths, and a lower one may exist. Moves between sites and conformers are taken to be faster than the step. One calculator jumped between all these structures, which is the likely cause of any warning on its trajectory's energy.", "known_errors": ["Against 15 barriers of small molecules on Ru, Rh, Ir and NiAl, derived from measurements (three are those of functionals that match molecular beams, one of them RPBE), the mean absolute error was 0.41 eV (46% of the mean size) in rev-vdW-DF2, 0.50 (55%) in r²SCAN+rVV10, 0.35 (39%) in optB88-vdW and 0.16 (18%) in RPBE. On average rev-vdW-DF2 put the 7 from the gas 0.56 eV (77%) too low, the 5 splittings on the surface 0.29 eV (31%) too low and the 3 recombinations 0.28 eV (22%) too high. In rev-vdW-DF2, 29 differences between them of over 0.2 eV (0.87 on average) were 58% off, and 86% had the right sign. So rev-vdW-DF2 missed our pass mark (0.2 eV and 25%, with differences under 50% off and 85% right in sign). RPBE met it. Trends between faces are barely tested. No measured case had a halogen, a precursor or a large ligand, or was on Mo or a silicide.", "A random 162 steps were searched again on PET-MAD alone, about three times as hard and from another seed. In rev-vdW-DF2 its top was over 0.1 eV lower (about 14% of a typical barrier) in 24, and that much higher in 11. Only 10 of the lower ones were converged saddles that lead to the products, and those were at most 0.5 eV lower.", "As a test of the program alone, VASP made r²SCAN+rVV10 single points on the same structures for 1099 steps of smaller fragments without spin. Its barriers differed from our DFT code's by a mean 0.004 eV (0.6% of their mean size), and by at most 0.03."], "outcome": "The top is a saddle that was converged on DFT's forces, with a negative curvature along its mode. DFT relaxations from its two sides gave the structures before and after it. Those could stop at 0.05 eV/Å, so either may be a shelf and no true minimum.", "top_above_the_reactants_eV": {"rev-vdW-DF2": 1.49, "r²SCAN+rVV10": 1.61, "optB88-vdW": 1.54, "RPBE": 1.51, "range": "0.12 eV, 8% of their mean size (0.12 eV without RPBE)"}, "top_above_the_free_molecule_eV": {"rev-vdW-DF2": -0.95, "r²SCAN+rVV10": -1.16, "optB88-vdW": -0.86, "RPBE": -0.19, "range": "0.97 eV, 123% of their mean size (0.30 eV without RPBE)", "signs": "agree"}, "reaction_energy_eV": {"rev-vdW-DF2": -0.04, "r²SCAN+rVV10": -0.09, "optB88-vdW": -0.1, "RPBE": -0.04, "range": "0.06 eV, of values near zero (0.06 eV without RPBE)", "signs": "agree"}, "rates": {"about": "By transition-state theory, at kT/h over the highest in free energy of the top and the two sides, with no tunnelling, diffusion or count of equivalent paths. Where two fragments meet, a constant is per site, and is to be multiplied by both coverages. The adsorbate's atoms vibrate harmonically on a rigid slab, with imaginary modes and those under 50 cm⁻¹ raised to that, which understates the entropy of what is loosely bound.", "°C": [200, 300, 400], "forward": {"rev-vdW-DF2_zero_point_change_to_the_top_eV": -0.22, "rev-vdW-DF2_prefactor_over_the_top_at_300_°C_per_s": "1.1e+13", "log10_rate_constant_per_s": {"rev-vdW-DF2": [-0.6, 1.9, 3.6], "r²SCAN+rVV10": [-1.9, 0.8, 2.7], "optB88-vdW": [-1.1, 1.4, 3.2], "RPBE": [-0.8, 1.7, 3.5], "range": [1.3, 1.1, 0.9], "range_without_RPBE": [1.3, 1.1, 0.9]}}, "backward": {"rev-vdW-DF2_zero_point_change_to_the_top_eV": -0.09, "rev-vdW-DF2_prefactor_over_the_top_at_300_°C_per_s": "9.5e+12", "log10_rate_constant_per_s": {"rev-vdW-DF2": [-2.4, 0.4, 2.3], "r²SCAN+rVV10": [-4.2, -1.1, 1.0], "optB88-vdW": [-3.6, -0.6, 1.4], "RPBE": [-2.6, 0.2, 2.1], "range": [1.8, 1.5, 1.3], "range_without_RPBE": [1.8, 1.5, 1.3]}}, "from_the_gas": {"about": "Of an ideal gas that is trapped at every collision, and then either leaves or takes this step, on 15 sites a nm².", "collisions_per_site_and_s_at_10_Pa": [15000.0, 14000.0, 13000.0], "log10_chance_per_collision": {"rev-vdW-DF2": [0.0, 0.0, 0.0], "r²SCAN+rVV10": [0.0, 0.0, 0.0], "optB88-vdW": [0.0, 0.0, 0.0], "RPBE": [-1.8, -2.3, -2.6], "range": [1.8, 2.3, 2.6], "range_without_RPBE": [0.0, 0.0, 0.0]}}}, "in_rev-vdW-DF2": {"apart": {"CH2NH*": "C to 1 Si; N to 2 Si", "CH2N*": "C to 1 Si; N to 2 Si", "H*": "H to 1 Si"}, "along_the_path": {"before": {"eV_against_the_top_on_the_structures_mesh": -1.49, "parting_N4–H5_Å": 1.03, "bonded": "C to 1 Si; N to 2 Si"}, "top": {"eV_against_the_top_on_the_structures_mesh": 0.0, "parting_N4–H5_Å": 1.44, "bonded": "C to 1 Si; N to 2 Si"}, "after": {"eV_against_the_top_on_the_structures_mesh": -0.93, "parting_N4–H5_Å": 2.46, "bonded": "C to 1 Si; N to 2 Si; H to 1 Ni and 1 Si"}}, "at_the_top": {"bonds_to_the_slab_Å": {"C1–Si(s)": [2.02], "N4–Si(s)": [1.84, 1.88]}, "own_bonds_Å": {"C1–H2": 1.1, "C1–H3": 1.1, "C1–N4": 1.5}, "bader_charge_e": -1.67, "bader_charges_e": {"C1": -0.28, "H2": 0.04, "H3": 0.04, "N4": -1.6, "H5": 0.13}, "work_function_eV": {"clean": 4.92, "with_it": 4.61}, "largest_move_of_a_slab_atom_Å": 0.46, "wavenumbers_cm-1": "1487i 231 291 428 481 526 696 733 859 1073 1120 1131 1401 2940 3017", "structure_Å": "C1 0.00 0.00 1.55; H2 0.51 -0.59 2.32; H3 -0.50 0.87 2.01; N4 -1.00 -0.82 0.79; H5 -2.40 -1.18 0.78; Si(s) 1.25 0.58 0.08; Si(s) -1.76 0.25 -0.50; Si(s) -0.12 -2.10 -0.28"}}, "notes": ["No barrier was sought between the gas and its adsorbed state."], "run_times": ["a search for a fragment's poses with the learned potential PET-MAD (95 atoms): 158 s on 16 vCPUs (AMD EPYC).", "a search for a step's saddles with the learned potential PET-MAD (95 atoms): 817 s on 16 vCPUs (AMD EPYC).", "rev-vdW-DF2 search for a saddle and its ends in our DFT code, with the learned potential PET-MAD choosing the steps, 2 runs (95 atoms): 270 to 559 s each on 16 vCPUs (AMD EPYC).", "rev-vdW-DF2 relaxation of a slab in our DFT code (90 atoms): 40 s on 16 vCPUs (AMD EPYC).", "rev-vdW-DF2 single point on a slab in our DFT code, with a search for lower electronic states, 3 runs (90 to 95 atoms): 27 to 255 s each on 16 vCPUs (AMD EPYC).", "r²SCAN+rVV10 single point on a slab in our DFT code, with a search for lower electronic states, 2 runs (90 to 95 atoms): 126 to 145 s each on 16 vCPUs (AMD EPYC).", "optB88-vdW single point on a slab in our DFT code, with a search for lower electronic states, 2 runs (90 to 95 atoms): 44 to 48 s each on 16 vCPUs (AMD EPYC).", "RPBE single point on a slab in our DFT code, with a search for lower electronic states, 2 runs (90 to 95 atoms): 29 to 37 s each on 16 vCPUs (AMD EPYC).", "searches for saddles and their ends with a learned potential, and not DFT (95 atoms): 18 s on one shared H100.", "rev-vdW-DF2 force constants of an adsorbate by finite differences in our DFT code (95 atoms): 437 s on 16 vCPUs (AMD EPYC)."]}